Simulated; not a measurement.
{"property": "how strain changes a hop's barrier", "host": "hexagonal La2O3", "formula": "La2O3", "defect": "an interstitial C", "symbol": "C_i", "method": "Plane-wave PAW DFT, in a supercell of 120 sites with one k-point away from Γ, Gaussian smearing of 0.01 eV and no symmetry, at 0 K and without vibrations, dispersion or spin–orbit coupling. The starts are the lowest form and the highest saddle of the lowest path for long-range travel that a search with elastic bands had found in r²SCAN, without strain and with an older build. r²SCAN relaxed the atoms to 0.005 eV/Å without strain, and to 0.01 at each strain of the series. The saddle, to twice those forces, came from a minimum-mode search that tested its curvature and order once but not its ends, and was mostly followed by relaxations across that mode and our own Newton steps along it. HSE06 and PBEsol each moved the atoms again, without strain. Each method has its own lattice and elastic constants, and its cutoff's middle is 570 eV in r²SCAN, 510 eV in HSE06 and 510 eV in PBEsol. Each relaxed cell was searched for lower electronic states. A strained one starts from the unstrained structure and magnetic order, so another form may come lower under strain. Dipoles come from the stress less the perfect supercell's, averaged over the defect's own symmetry. Charged formation energies have Kumagai and Oba's correction, with r²SCAN's static permittivity and its slope in the strain. Their dipoles take the band edge's own slope, in place of the program's estimated offset. A barrier is a plain difference of energies.", "known_error": "This kind missed its check against measurements. The main methods missed five measured migration volumes, all small, by 93% of their mean size on average. Only one was in a host with a gap, germanium, where r²SCAN has the right sign but over twice the size. No saddle's anisotropy was checked. A migration volume can depend on the supercell's size, mostly in oxides and Ge. In r²SCAN a larger supercell changed 13 of 77 migration volumes by over 10% and 0.5 Å³, with a median of 19% among those. Ten of them were among the 32 in oxides, and two among the five in Ge.", "definitions": "Strain and stress are positive in tension. The conventional cell's a lies along x and its b in the plane of x and y, and tensors are listed as xx, yy, zz, yz, xz and xy. The elastic dipole is minus the formation energy's slope in the strain, with the atoms' chemical potentials fixed. The relaxation volume is that energy's slope in the pressure, where 1 Å³ is 6.24 meV/GPa. It's the crystal's change of volume at a fixed number of sites. An atom's listed neighbours are only its nearest, and may leave out bonds that are over about a tenth longer. A charged defect's values depend on where its electrons go, and have the Fermi level tied to the valence band's top unless they name the conduction band. Where a strain splits either edge, dipoles and slopes take its mean. In this host two valleys of the valence band's top are nearly level, so its slope is a blend of theirs. The barrier is the saddle's energy over the lowest form's, which needn't lie beside it, and leaves out the defect's formation. The migration dipole is the saddle's less the mean over the lowest form's orientations, and a positive migration volume means that pressure raises the barrier. Under biaxial strain the crystal is a film on the named plane with a free face, and under uniaxial stress a bar along the named direction with free sides, both by linear elasticity. Slopes are for the printed orientation under each equivalent plane or direction. The series takes at each sign the one that lowers the energy most, as if the defect could turn, and does so for the form and the saddle separately, so it gives the easiest copy of this hop, which needn't be enough for long-range travel. The barrier's slopes hold only while a strain splits the lowest form's orientations by less than kT.", "notes": ["Another saddle on the path lay within 0.15 eV of this one, and could become the highest under strain.", "This charge needn't be the stable one at a given Fermi level.", "The series changes the barrier by more than the margin at which the search met another form. No such rival was strained, so at the larger strains this needn't be the barrier to travel.", "Without strain, one such path runs only within one plane, or any equivalent one, and the search found none as low that spreads further."], "host_crystal": {"space_group": "P-3m1", "a_b_c_Å": {"r²SCAN": [3.935, 3.935, 6.127], "HSE06": [3.919, 3.919, 6.139], "PBEsol": [3.906, 3.906, 6.041]}, "volume_per_atom_Å3": {"r²SCAN": 16.43, "HSE06": 16.33, "PBEsol": 15.97}, "bulk_modulus_GPa": {"r²SCAN": 116, "HSE06": 117, "PBEsol": 117}, "elastic_constants_in_r²SCAN_GPa": {"C11": 212, "C12": 127, "C13": 85, "C14": 31, "C24": -31, "C33": 134, "C44": 64, "C56": 31, "C66": 43}, "band_gap_eV": {"r²SCAN": 4.23, "HSE06": 5.28, "PBEsol": 3.77}, "gap_under_pressure_meV_per_GPa": {"r²SCAN": 1.8, "HSE06": 5.2, "PBEsol": 2.1}}, "lowest_form": {"charge": -2, "net_spin_μB": 0, "structure_in_r²SCAN": {"point_group_within_0.1_Å": "3m", "in_words": "One C has 1 O at 1.42 Å and 4 La at 2.31 to 2.45 Å, and lies on a site of O, which in the perfect crystal has 4 neighbours at a mean 2.39 Å. One O lies between the sites, with 1 C at 1.42 Å and 4 La at 2.32 to 2.46 Å. The host's other largest moves are O by 0.43 Å, O by 0.40 Å and O by 0.40 Å.", "nearest_atoms_Å": ["O 0.00 0.00 -0.71", "C 0.00 0.00 0.71", "La 0.00 0.00 3.02", "La 0.00 -0.03 -3.03", "La 2.04 1.17 0.03", "La 0.00 -2.35 0.03", "La -2.04 1.17 0.03", "O 2.30 -1.35 -1.63", "O -2.30 -1.35 -1.63", "O 0.00 2.68 -1.63"]}, "Bader_charges_and_volumes_in_r²SCAN": "C -0.88 e and 15.4 Å³; O -1.29 e and 10.3 Å³; the perfect host's La +2.09 e and 18.8 Å³; the perfect host's O -1.39 e and 14.8 Å³", "elastic_dipole_eV": {"r²SCAN": [20.1, 20.1, 10.6, 0.0, 0.0, 0.0], "HSE06": [19.8, 19.8, 12.2, 0.0, 0.0, 0.0], "PBEsol": [17.4, 17.4, 12.5, 0.0, 0.0, 0.0]}, "relaxation_volume_Å3": {"r²SCAN": 19.5, "HSE06": 20.7, "PBEsol": 19.5}, "relaxation_volume_with_the_Fermi_level_at_the_conduction_band_Å3": {"r²SCAN": 18.9, "HSE06": 19.0, "PBEsol": 18.9}}, "saddle": {"charge": -2, "net_spin_μB": 0, "structure_in_r²SCAN": {"point_group_within_0.1_Å": "2", "in_words": "One C lies between the sites, with 2 O at 2.31 Å and 6 La at 2.61 to 2.83 Å. One O has 4 La at 2.28 to 2.48 Å, and lies 1.21 Å from a site of O, which in the perfect crystal has 4 neighbours at a mean 2.39 Å. The host's other largest moves are O by 1.21 Å, O by 0.42 Å, O by 0.42 Å and O by 0.41 Å.", "nearest_atoms_Å": ["O -0.10 -1.09 -1.04", "C 0.10 1.09 1.04", "La -0.04 -3.33 -0.61", "O -1.87 0.15 1.79", "O 1.90 2.31 0.30", "La 1.81 0.18 -0.70", "La -1.95 0.29 -0.58", "La -0.11 -0.93 -3.51", "La 0.01 -0.85 2.80", "La 1.80 2.45 2.68", "O -2.37 -2.23 -2.19", "O 2.24 -2.28 -2.08", "La -1.91 2.44 2.49", "La -0.06 3.51 -0.41", "O 2.07 0.17 3.14", "O 4.24 1.51 4.27"]}, "Bader_charges_and_volumes_in_r²SCAN": "C -1.14 e and 14.7 Å³; O -1.36 e and 13.0 Å³", "elastic_dipole_eV": {"r²SCAN": [17.1, 18.2, 17.4, 3.2, 5.5, -0.9], "HSE06": [17.1, 18.1, 19.5, 3.2, 5.5, -0.8], "PBEsol": [13.9, 15.6, 18.8, 3.1, 5.4, -1.4]}, "relaxation_volume_Å3": {"r²SCAN": 24.2, "HSE06": 25.7, "PBEsol": 23.8}, "relaxation_volume_with_the_Fermi_level_at_the_conduction_band_Å3": {"r²SCAN": 23.6, "HSE06": 24.0, "PBEsol": 23.2}}, "hop": {"largest_moves_between_its_ends": "C by (1.2, 0.7, -0.5) Å, O by (0.0, 0.0, 1.0) Å and O by (0.0, 0.0, 1.0) Å", "barrier_eV": {"r²SCAN": 1.95, "HSE06": 1.97, "PBEsol": 2.03}, "migration_dipole_eV": {"r²SCAN": [-2.9, -1.9, 6.8, 3.2, 5.5, -0.9], "HSE06": [-2.6, -1.7, 7.4, 3.2, 5.5, -0.8], "PBEsol": [-3.5, -1.8, 6.3, 3.1, 5.4, -1.4]}, "migration_volume_Å3": {"r²SCAN": 4.8, "HSE06": 5.1, "PBEsol": 4.4}, "slopes_of_the_barrier": {"meV_per_%_of_biaxial_strain": {"(0 0 1)": {"r²SCAN": 135, "HSE06": 132, "PBEsol": 135}}, "meV_per_%_of_strain_under_uniaxial_stress": {"[1 0 0], [1 1 0]": {"r²SCAN": 60, "HSE06": 59, "PBEsol": 63}, "[0 1 0]": {"r²SCAN": -42, "HSE06": -51, "PBEsol": -46}}}, "classical_rates_with_an_assumed_prefactor_of_1e13_per_s": {"at_400_°C": {"log10_of_hops_per_s": {"r²SCAN": -1.6, "HSE06": -1.8, "PBEsol": -2.2}, "factor_at_1_GPa_of_pressure": {"r²SCAN": 0.6, "HSE06": 0.58, "PBEsol": 0.63}, "range_of_the_methods_in_decades": 0.6}}}, "agreement_of_the_methods": "Each of the defect's volumes and slopes has 3 methods. Of the 8 that aren't close to zero, they agree on every sign, and their range is a median 6% of the largest size.", "series_in_r²SCAN": {"hydrostatic_pressure": {"volume_change_%": [-1.5, 0.0, 1.5], "pressure_GPa": [1.79, 0.0, -1.68], "lowest_form": {"mean_distance_from_C_to_its_1_nearest_O_Å": [1.419, 1.423, 1.428]}, "saddle": {"mean_distance_from_C_to_its_2_nearest_O_Å": [2.302, 2.306, 2.308]}, "barrier_eV": [2.001, 1.953, 1.898]}, "biaxial_strain_on_(0 0 1)": {"strain_%": [-2.0, -1.0, 0.0, 1.0, 2.0], "stress_GPa": [-5.02, -2.41, 0.0, 2.2, 4.2], "volume_change_per_unit_strain": 0.73, "lowest_form": {"mean_distance_from_C_to_its_1_nearest_O_Å": [1.439, 1.431, 1.423, 1.416, 1.409]}, "saddle": {"mean_distance_from_C_to_its_2_nearest_O_Å": [2.286, 2.297, 2.306, 2.311, 2.313]}, "barrier_eV": [1.651, 1.809, 1.953, 2.078, 2.181]}, "uniaxial_stress_along_[1 0 0]_unless_another_is_named": {"strain_%": [-1.0, 0.0, 1.0], "stress_GPa": [-0.89, 0.0, 0.87], "volume_change_per_unit_strain": 0.14, "lowest_form": {"mean_distance_from_C_to_its_1_nearest_O_Å": [1.425, 1.423, 1.422]}, "saddle": {"direction": ["[1 0 0]", null, "[0 1 0]"], "mean_distance_from_C_to_its_2_nearest_O_Å": [2.295, 2.306, 2.289]}, "barrier_eV": [1.904, 1.953, 1.906]}}, "run_times": ["r²SCAN relaxation and search for lower states of the perfect supercell, in the DFT code (120 atoms): 177 s on 8 vCPUs (AMD EPYC).", "r²SCAN relaxation and search for lower states, in the DFT code (121 atoms): 268 s on 8 vCPUs (AMD EPYC).", "r²SCAN relaxations and searches for lower states under strain of the perfect supercell, in the DFT code, 4 runs (120 atoms): 318 to 698 s each on 8 vCPUs (AMD EPYC).", "r²SCAN relaxations and searches for lower states under strain, in the DFT code (121 atoms): 1,384 s on 8 vCPUs (AMD EPYC).", "r²SCAN saddle search and search for lower states, in the DFT code (121 atoms): 1,033 s on 8 vCPUs (AMD EPYC).", "r²SCAN saddle searches and searches for lower states under strain, in the DFT code (121 atoms): 2,856 s on 8 vCPUs (AMD EPYC).", "HSE06 relaxation and search for lower states of the perfect supercell, in the DFT code (120 atoms): 48 s on one H200.", "HSE06 relaxation and search for lower states, in the DFT code (121 atoms): 29 s on one H200.", "HSE06 saddle search and search for lower states, in the DFT code (121 atoms): 32 s on one H200.", "PBEsol relaxation and search for lower states of the perfect supercell, in the DFT code (120 atoms): 154 s on 8 vCPUs (AMD EPYC).", "PBEsol relaxation and search for lower states, in the DFT code (121 atoms): 164 s on 8 vCPUs (AMD EPYC).", "PBEsol saddle search and search for lower states, in the DFT code (121 atoms): 156 s on 8 vCPUs (AMD EPYC)."]}